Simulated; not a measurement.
{"formula": "Ba3Bi2TeO9", "space_group": "P-3c1", "property": "relaxed structure and ground state", "method": {"name": "BEEF-vdW", "program": "VASP 6.6.1", "in_general": "The crystal is relaxed with density functional theory in VASP, a plane-wave PAW code, using BEEF-vdW, a nonlocal van der Waals functional that was trained on molecules, solids and surfaces, with spin. DFT starts from a learned potential's guess (PET-MAD or PET-OMat) where that lies near the starting structure, and from the starting structure too where the guess goes far. A few collinear magnetic orders are tried wherever a moment survives, and the relaxation keeps the starting symmetry unless such an order lowers it. All this is at 0 K, for perfectly ordered crystals, without zero-point energy, spin–orbit coupling or a Hubbard U. VASP gives the energies, forces and stresses, and our own optimiser moves the atoms and the cell, with the stress corrected for the finite cutoff.", "caveats": ["Spin–orbit coupling, which is left out, may narrow this gap. In our tests on 266 insulators with bismuth, pooled over methods from PBE and r²SCAN to hybrids and G₀W₀, it took 0.45 eV off the gap in the median, and up to 1.7."]}, "values": {"volume_Å3_per_atom": 17.18, "density_g_per_cm3": 7.1, "formation_energy_eV_per_atom": -1.966, "band_gap_eV": 2.29, "least_direct_gap_eV": 2.32, "magnetic_order": "none"}, "structure": {"cell": {"a": 6.288, "c": 15.05}, "sites": [["Ba", "2a", 0, 0, 0.25], ["Ba", "4d", "1/3", "2/3", 0.0803], ["Bi", "4d", "1/3", "2/3", 0.3316], ["Te", "2b", 0, 0, 0], ["O", "6f", 0.4389, 0, 0.25], ["O", "12g", 0.0719, 0.2859, 0.925]], "relaxed_in": "BEEF-vdW", "starting_structure": "a measured one from the Crystallography Open Database", "before_relaxation": {"space_group": "P-3c1", "cell": {"a": 6.183, "c": 14.864}, "sites": [["Ba", "2a", 0, 0, 0.25], ["Ba", "4d", "1/3", "2/3", 0.081], ["Bi", "4d", "1/3", "2/3", 0.3314], ["Te", "2b", 0, 0, 0], ["O", "6f", 0.4543, 0, 0.25], ["O", "12g", 0.0866, 0.2882, 0.926]]}}, "measured": ["Measured at an unlisted temperature: a = 6.183 Å and c = 14.864 Å (Park and Woodward, International Journal of Inorganic Materials 2, 153, 2000; COD 1521722). The relaxed volume is 4.7% larger. In the measured cell, the relaxed fractional coordinates put every atom within 0.10 Å of its measured place."], "notes_on_the_results": {"notes": ["Relaxed Ba₃Bi₂TeO₉: space group P-3c1, 30 atoms in the primitive cell, 17.18 Å³ per atom, 7.10 g/cm³", "Neighbours: Ba1 has 9 O (3 at 2.76 and 6 at 3.09 Å) [3 more O at 3.53 Å]. Ba2 has 9 O (3 at 2.71 and 6 at 3.16 Å) [3 more O at 3.60 Å]. Bi has 6 O (3 at 2.22 and 3 at 2.55 Å). Te has 6 O at 1.97 Å [TeO₆ octahedron]. O1 has 2 Bi at 2.22 Å (160° apart) and 3 Ba (1 at 2.76 and 2 at 3.16 Å). O2 has 1 Te at 1.97 Å, 1 Bi at 2.55 Å and 3 Ba (1 at 2.71, 1 at 3.09 and 1 at 3.16 Å). The shortest Ba–Bi distance is 3.74 Å.", "Formation energy: −1.966 eV per atom, from bcc Ba (space group Im-3m), rhombohedral Bi (space group R-3m), trigonal Te (space group P3_121) and O₂ molecules.", "Magnetism: no moments survive from a start with parallel spins.", "Band gap (BEEF-vdW): 2.29 eV, indirect, from a point near k = (0.01, 0.24, 0.18) to a point near k = (0, 0.35, 0.32). At their nearest, the two edges' k-points lie 0.13 Å⁻¹ apart. The least direct gap is 2.32 eV, at a point near k = (0, 0.31, 0.28). Spin–orbit coupling, which is left out, may narrow this gap. In our tests on 266 insulators with bismuth, pooled over methods from PBE and r²SCAN to hybrids and G₀W₀, it took 0.45 eV off the gap in the median, and up to 1.7. Here k is in the reciprocal axes of the conventional cell."]}, "run_times": {"this_calculation": ["VASP, BEEF-vdW single point, 2 runs (30 atoms): 1.8 min (9 k-points, spin-polarised, light settings) and 3.4 min (50 k-points) on 32 vCPUs (AMD EPYC).", "The learned potential PET-OMat, finite-difference Hessian to precondition DFT's relaxation (30 atoms): 16 s on 4 vCPUs (AMD EPYC).", "VASP, BEEF-vdW relaxation (30 atoms, 9 k-points, 3 steps): 3.4 min on 32 vCPUs (AMD EPYC).", "VASP, BEEF-vdW single point with band energies (30 atoms, 36 k-points, bands at 145 k-points): 24 min on 32 vCPUs (AMD EPYC).", "Together these used 18 vCPU-hours."]}}